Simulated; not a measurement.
{"formula": "Fe2Ge", "space_group": "I4/mmm", "property": "optical response and colour of a metal", "method": {"name": "r²SCAN", "program": "dft", "known_error": "In our tests on 21 metals, its reflectance near 633 nm missed the measured one by 4 percentage points in the median, but by 19 to 28 in copper, TiN and AuAl₂, and in an earlier test by 38 in VN."}, "notes": ["The spectrum is that of independent particles, without local fields or spin–orbit coupling. The free electrons' damping isn't calculated, but taken as 0.1 eV. The transitions between bands are smeared by 0.1 eV, and their lifetimes, which would smooth peaks and dips, are left out.", "A reflectance is a flat surface's at normal incidence, and the colour is that of its mirror reflection in daylight. They and ε are means over polarisations. The film is free-standing and has that mean ε, and the sunlight is AM1.5G. The sphere is far smaller than the wavelength, and a value for a range is a mean over photon energy.", "These are the figures of the magnetic order that is given, and can change much with that order. The plasma energy and colour can be far off if the moments are false.", "The lowest plasmon is taken as the first energy at which ε₁ rises through zero with an ε₂ under 2, or under 5 if that zero is sharp. The strongest peak of energy loss can lie far higher. Over 8 eV ε₁ often grazes zero, so the plasmon can be many eV wide, and another zero could have counted. Its energy hasn't been tested against measurement.", "The remaining notes are on the crystal's structure and ground state.", "r²SCAN puts the magnetic metals Cr, Fe and Co too low in energy beside many of their compounds, so one that has been made can seem unstable, most of all where that element is among its competing phases.", "r²SCAN can give a metal moments that are too large, or that the real one lacks, and can choose the wrong order."], "structure": {"cell": {"a": 3.133, "c": 7.755}, "sites": [["Fe", "4e", 0, 0, 0.3303], ["Ge", "2a", 0, 0, 0]], "relaxed_in": "r²SCAN", "starting_structure": "a calculated one from the Alexandria database"}, "values": {"unscreened_plasma_energy_of_free_electrons_eV": 6.42, "least_unscreened_plasma_energy_over_polarisations_eV": 6.31, "polarisation_of_plasmon_and_onset": "none, as they are those of the mean ε", "lowest_plasmon_eV": 19.44, "interband_onset_eV": null, "reflectance_percent": {"450 nm": 51, "550 nm": 52, "633 nm": 55, "650 nm": 56}, "permittivity_at_633_nm": {"ε1": -3.4, "ε2": 16}, "interband_ε2": {"0.5 eV": 33, "0.75 eV": 41, "1 eV": 27, "1.25 eV": 26, "1.5 eV": 21, "2 eV": 16, "3 eV": 12, "5 eV": 8.7}, "plasmonic_quality_−ε1/ε2_at_633_nm": 0.21, "colour_CIELAB": {"L*": 78, "a*": 1, "b*": 2, "C*": 2}, "sunlight_absorbed_by_an_opaque_piece_percent": 37, "daylight_through_a_10_nm_film_percent": 27, "width_of_hyperbolic_range_eV": 0.0, "absorption_of_a_small_sphere_in_water_um2_per_um3": {"400 to 700 nm": 18, "700 to 1350 nm": 5.3}, "mean_interband_ε2_from_800_to_2500_nm": 30}, "ground_state": {"method": "r²SCAN", "program": "dft", "energy_above_hull_meV_per_atom": 86, "magnetic_order": "ferromagnetic"}, "notes_on_the_results": {"notes": ["The free electrons' plasma energy is 6.42 eV (6.3 across c and 6.6 along c). The mean ε₁ first rises through zero at 3.36 eV, but with an ε₂ of 11 that is too damped to count as a plasmon. The lowest zero that is sharp, or has little loss, is the plasmon at 19.44 eV.", "Up to 8 eV, the mean ε₂ of the transitions between bands has local peaks of 46 at 0.7 eV and 12 at 6.1 eV. It is already over 1 at 0.3 eV, the lowest energy that is looked at, so no onset is given. A clear window, in which it stays under 1 just above the plasmon, is looked for only where the plasmon lies under 5 eV.", "At 633 nm, depending on the polarisation, it reflects 53% across c and 60% along c, a contrast of 7 points.", "The absorption of a small sphere of it in water has no strong, clear peak between 0.5 and 5 eV, but rises to 46 μm² per μm³ by 5 eV. The sphere's plasmon needs ε₁ near −3.5 and a small ε₂.", "From 4.59 eV to 5.71 eV, ε₁ is negative for one polarisation and positive for another, and that is the widest of several such stretches. But to count as hyperbolic it has to be larger in size than ε₂ in both, and no such range is 0.05 eV wide. Within that stretch it comes nearest at 5.20 eV, where ε is 3.0 + 10i across c and −0.35 + 8.8i along c."]}, "run_times": {"this_property": ["r²SCAN single point with independent-particle optics (3 atoms, 5,400 k-points, 2,700-point k-mesh for the optics, 50 bands, k·p interpolation between the k-points, spin-polarised): 78 s on 4 vCPUs (Intel Xeon)."]}}